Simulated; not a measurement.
{"material": "amorphous Si₅₂Ge₃₄Al₁₄ oxide", "family": "silicate glasses and oxynitrides", "design": {"base": "Si", "second": "Ge", "second_percent": 34, "third": "Al", "third_percent": 14, "fourth": null, "fourth_percent": 0, "nitrogen": 0}, "nominal_atomic_percent": {"Al": 4.78, "Ge": 11.6, "O": 65.87, "Si": 17.75}, "method": "One cell of this glass, which learned potentials quenched from the melt and DFT then relaxed. One cell's values scatter about the glass's. Springs kept the hot anions from pairing. So fast a quench leaves more disorder than a real glass has, and the composition may really crystallise or unmix. VASP then calculated the cells in r²SCAN+rVV10 at one k-point, without spin. A cell counts as relaxed if no force is over 0.15 eV/Å. A learned potential proposes how the ions follow a strain or a field, and directions in which it slides are pinned. That can leave one cell's modulus a fifth too high. The moduli are Voigt's averages, an upper bound. Neighbours are counted within 1.32 times the cation's usual distance to its three nearest anions, and their means are over the cations. The mean bond length averages each kind of bond's median. The formation energy is from the elements' crystals and molecules, whose runs had their own cutoff and k-meshes, with no correction. The electrons' responses are plain r²SCAN's. The spectrum is of independent electrons on a finer mesh, with the empty bands raised by HSE06's shift. Tauc's line is fitted where α is 30,000 to 200,000 per cm, and no gap is given where it ends well below the cells' lowest transitions. The index is at 633 nm, from ε∞ in a finite field, with that spectrum's dispersion.", "check_against_measurements": {"summary": "Against measurements on dense films and bulk glasses of oxides and oxynitrides, this method's mean error, and its root-mean-square error in a change, were: density 1% low and 5% (45 cases); Young's modulus 18% low and 21% (29 cases); index 1% high and 3% (34 cases); dielectric constant κ 3% low and 37% (76 cases); Tauc gap 13% low and 23% (31 cases, and 1 with no value). Over amorphous materials of all sorts, they were 1% high and 2% for 50 bond lengths, and 1% high and 13% for 53 coordination numbers. No formation energy or thermal conductivity was compared.", "properties": {"density": {"bar": "met", "least_change_taken_as_resolved": "12%"}, "Young's modulus": {"bar": "missed, with an error in a change of 21% (23% among films), against a bar of 11% and 64% for predicting no change", "least_change_taken_as_resolved": "26%"}, "refractive index": {"bar": "missed, with an error in a change of 4.1% among films, against a bar of 3.5% and 19% for predicting no change", "least_change_taken_as_resolved": "7%"}, "dielectric constant κ": {"bar": "missed, with an error in a change of 37% (45% among films), against a bar of 15% and 90% for predicting no change", "least_change_taken_as_resolved": "45%"}, "Tauc gap": {"bar": "missed, with an error in a change of 23%, against a bar of 9% and 39% for predicting no change", "least_change_taken_as_resolved": "26%"}, "mean bond length": {"bar": "missed, with an error in a change of 2.7% among films, against a bar of 2% and 22% for predicting no change", "least_change_taken_as_resolved": "4%"}, "mean coordination number": {"bar": "missed, with an error in a change of 13% (15% among films), against a bar of 10% and 69% for predicting no change", "least_change_taken_as_resolved": "17%"}}}, "atoms_in_the_cell": {"Al": 4, "Ge": 12, "O": 66, "Si": 18}, "density_g_per_cm3": 2.801, "mean_coordination": 4.029, "mean_bond_length_angstrom": 1.682, "formation_energy_ev_per_atom": -2.511, "static_dielectric_constant": 4.756, "refractive_index": 1.536, "tauc_gap_ev": 5.145, "electronic_dielectric_constant": 2.327, "hse06_gap_between_levels_at_gamma_ev": 4.596, "failures": ["It gave no elastic constants. They came out unstable, which this method's noise can cause."], "structure_from_the_learned_potential": {"cubic_cell_side_angstrom": 11.471, "positions_angstrom": {"Al": [[3.566, 4.193, 9.255], [1.668, 9.894, 7.948], [10.283, 8.121, 1.117], [0.668, 1.396, 0.985]], "Ge": [[8.003, 0.136, 8.628], [2.332, 9.248, 5.447], [10.133, 2.936, 3.282], [7.482, 9.49, 1.551], [6.142, 4.806, 8.808], [6.035, 7.311, 6.074], [10.145, 9.351, 7.235], [1.589, 6.418, 6.035], [8.866, 6.329, 6.49], [4.348, 4.486, 1.937], [3.838, 7.435, 8.123], [6.914, 10.16, 4.645]], "O": [[4.213, 1.427, 6.132], [4.155, 4.055, 6.124], [4.592, 5.617, 8.578], [9.171, 7.941, 7.084], [5.384, 7.986, 7.543], [0.205, 9.159, 1.452], [9.393, 5.114, 7.622], [6.138, 1.626, 4.271], [2.383, 5.455, 4.823], [0.073, 5.901, 6.62], [2.59, 4.708, 10.499], [10.604, 7.136, 11.169], [4.565, 4.368, 3.646], [8.58, 1.856, 8.646], [11.45, 3.449, 7.468], [4.946, 3.048, 1.143], [7.315, 10.824, 9.994], [7.384, 5.579, 9.66], [0.309, 11.464, 0.002], [9.582, 4.667, 10.815], [0.164, 9.08, 8.068], [9.398, 6.08, 4.884], [8.924, 9.175, 0.726], [5.318, 5.821, 1.416], [2.492, 10.642, 9.2], [7.445, 6.112, 3.155], [0.82, 0.216, 4.149], [11.071, 2.1, 2.128], [7.117, 6.064, 6.633], [11.027, 3.244, 4.782], [7.794, 6.111, 0.634], [8.033, 2.473, 6.004], [9.542, 4.489, 2.775], [4.752, 10.395, 10.504], [1.275, 7.918, 5.182], [2.55, 6.414, 7.505], [3.016, 8.954, 7.05], [1.89, 2.605, 5.892], [5.839, 1.341, 10.861], [9.852, 7.128, 2.497], [6.47, 10.802, 0.976], [6.952, 8.53, 5.269], [1.702, 2.586, 0.337], [3.513, 0.891, 3.707], [4.711, 6.564, 5.203], [3.477, 8.198, 9.635], [7.303, 3.547, 11.421], [6.672, 0.789, 7.606], [11.183, 1.142, 6.353], [9.229, 10.551, 8.077], [7.904, 11.442, 5.317], [3.192, 2.913, 8.186], [5.18, 3.746, 10.033], [1.531, 10.687, 6.312], [2.416, 9.612, 0.105], [10.554, 10.11, 5.662], [2.669, 4.692, 1.661], [1.816, 11.435, 1.869], [6.391, 8.118, 1.693], [0.419, 4.941, 0.415], [8.731, 1.9, 3.574], [2.75, 9.881, 3.908], [0.016, 5.428, 9.278], [5.246, 10.722, 4.854], [6.522, 3.532, 7.738], [7.779, 10.047, 3.171]], "Si": [[2.256, 11.382, 3.425], [5.839, 2.878, 11.288], [3.348, 2.721, 6.612], [9.1, 5.979, 3.289], [3.312, 9.733, 10.242], [10.908, 5.629, 10.809], [1.083, 10.272, 0.764], [0.156, 11.301, 5.566], [7.716, 1.498, 4.743], [8.044, 4.949, 11.04], [10.997, 4.95, 7.837], [7.456, 2.248, 7.497], [1.833, 4.183, 0.34], [4.798, 0.829, 4.741], [0.278, 2.657, 6.092], [3.978, 5.115, 4.932], [6.062, 11.208, 10.952], [6.721, 6.547, 1.765]]}}, "structure_relaxed_by_dft": {"cubic_cell_side_angstrom": 11.463, "positions_angstrom": {"Al": [[3.575, 4.193, 9.261], [1.676, 9.872, 7.936], [10.285, 8.126, 1.136], [0.675, 1.395, 0.976]], "Ge": [[8.005, 0.13, 8.613], [2.335, 9.236, 5.43], [10.134, 2.941, 3.278], [7.489, 9.497, 1.548], [6.147, 4.827, 8.763], [6.023, 7.309, 6.073], [10.139, 9.331, 7.219], [1.57, 6.405, 6.022], [8.85, 6.307, 6.498], [4.339, 4.484, 1.943], [3.827, 7.418, 8.117], [6.921, 10.154, 4.645]], "O": [[4.22, 1.421, 6.141], [4.157, 4.051, 6.134], [4.58, 5.625, 8.57], [9.144, 7.925, 7.086], [5.375, 7.987, 7.541], [0.2, 9.173, 1.492], [9.374, 5.09, 7.634], [6.148, 1.623, 4.273], [2.37, 5.429, 4.818], [0.044, 5.91, 6.62], [2.615, 4.72, 10.515], [10.639, 7.147, 11.188], [4.563, 4.346, 3.653], [8.584, 1.851, 8.647], [11.45, 3.449, 7.461], [4.953, 3.059, 1.133], [7.301, 10.807, 9.971], [7.371, 5.598, 9.647], [0.301, 11.455, 0.0], [9.572, 4.697, 10.8], [0.173, 9.054, 8.044], [9.372, 6.052, 4.889], [8.929, 9.172, 0.721], [5.284, 5.844, 1.438], [2.491, 10.633, 9.188], [7.419, 6.112, 3.161], [0.826, 0.212, 4.141], [11.082, 2.113, 2.121], [7.092, 6.049, 6.659], [11.035, 3.252, 4.772], [7.766, 6.11, 0.639], [8.049, 2.478, 5.998], [9.512, 4.484, 2.768], [4.743, 10.385, 10.514], [1.27, 7.908, 5.164], [2.529, 6.4, 7.496], [3.012, 8.931, 7.039], [1.896, 2.587, 5.894], [5.836, 1.343, 10.842], [9.822, 7.127, 2.5], [6.481, 10.811, 0.971], [6.951, 8.516, 5.26], [1.715, 2.574, 0.318], [3.522, 0.899, 3.707], [4.688, 6.558, 5.211], [3.464, 8.189, 9.63], [7.306, 3.551, 11.393], [6.676, 0.786, 7.585], [11.166, 1.137, 6.335], [9.243, 10.543, 8.069], [7.917, 11.432, 5.323], [3.189, 2.913, 8.197], [5.19, 3.753, 10.007], [1.521, 10.669, 6.303], [2.403, 9.606, 0.109], [10.541, 10.086, 5.637], [2.653, 4.663, 1.682], [1.819, 11.446, 1.86], [6.384, 8.133, 1.692], [0.415, 4.919, 0.413], [8.743, 1.89, 3.568], [2.752, 9.879, 3.889], [0.02, 5.434, 9.273], [5.248, 10.712, 4.858], [6.525, 3.527, 7.726], [7.789, 10.051, 3.169]], "Si": [[2.265, 11.385, 3.416], [5.84, 2.881, 11.264], [3.351, 2.714, 6.623], [9.074, 5.974, 3.291], [3.304, 9.726, 10.239], [10.911, 5.638, 10.806], [1.077, 10.27, 0.772], [0.147, 11.285, 5.551], [7.728, 1.495, 4.743], [8.03, 4.964, 11.024], [10.983, 4.944, 7.838], [7.466, 2.246, 7.49], [1.836, 4.174, 0.343], [4.804, 0.83, 4.748], [0.284, 2.65, 6.086], [3.968, 5.1, 4.934], [6.058, 11.202, 10.938], [6.698, 6.559, 1.77]]}}, "run_times": ["melt and quench on the learned potential PET-MAD-S 1.6 (with VASP's single points, to correct its pressure), 6 runs (99 to 102 atoms): 4,129 to 6,380 s each on 4 vCPUs (AMD EPYC, Intel Xeon).", "r²SCAN+rVV10 relaxation in VASP, 6 runs (99 to 102 atoms): 638 to 4,303 s each on 16 vCPUs (AMD EPYC, Intel Xeon).", "r²SCAN response to a field in VASP, 4 runs (99 to 100 atoms): 1,076 to 2,387 s each on 16 vCPUs (AMD EPYC, Intel Xeon).", "r²SCAN response to a field in VASP (again, by damped steps, as the Born charges had missed their sum rule), 2 runs (100 atoms): 2,668 to 7,215 s each on 16 vCPUs (AMD EPYC).", "r²SCAN+rVV10 force constants in VASP, 4 runs (99 to 100 atoms): 1,244 to 1,796 s each on 16 vCPUs (AMD EPYC).", "r²SCAN+rVV10 elastic constants in VASP, 5 runs (99 to 102 atoms): 1,413 to 3,237 s each on 16 vCPUs (AMD EPYC, Intel Xeon).", "HSE06 levels in VASP, 4 runs (99 to 100 atoms): 159 to 360 s each on 16 vCPUs (AMD EPYC, Intel Xeon).", "r²SCAN optical spectrum in VASP, 4 runs (99 to 100 atoms): 449 to 1,017 s each on 16 vCPUs (AMD EPYC, Intel Xeon).", "r²SCAN+rVV10 elastic constants in VASP, with no result: 2,409 s on 16 vCPUs (Intel Xeon)."]}